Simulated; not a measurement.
{"formula": "CeTaO4", "space_group": "P2_1/c", "property": "magnetic ground state among collinear orders", "method": {"name": "r²SCAN+U (U = 1 eV on Ce)", "program": "dft", "known_error": "On oxides and halides of Ce and uranium we have tested it on only two measured magnets, which are too few to give its error."}, "notes": ["The moments are spins alone, and a site's is that within a sphere whose radius is about 0.4 of its atom's shortest bond.", "The values with spin–orbit coupling rest on a further run, with no atom moved and the spins started along c. All the others leave it out. A small change in Ce's spin doesn't show that the coupling matters little.", "The electrons with a U may settle in several states, and this is the lowest that a search found in this cell. The moment on Ce is the spin alone, without the orbital moment, which opposes the spin and is usually larger.", "In our tests on UO₂, CeO₂ and CeF₃, the gap in r²SCAN+U was about 1 to 3 eV too narrow (against the measured gaps in Chen and Kaltsoyannis, J. Phys. Chem. C 126, 11426, 2022; Lukens et al., Chemical Science, 2023; and Itoh et al., Journal of Luminescence, 2009)."], "caution": "Some of these results are doubtful; see the notes after them.", "structure": {"cell": {"a": 7.667, "b": 5.524, "c": 7.77, "beta": 100.59}, "sites": [["Ce", "4e", 0.1531, 0.2272, 0.3974], ["Ta", "4e", 0.3344, 0.7326, 0.1915], ["O", "4e", 0.1175, 0.518, 0.1694], ["O", "4e", 0.1688, 0.5063, 0.6334], ["O", "4e", 0.3328, 0.658, 0.9456], ["O", "4e", 0.4446, 0.0851, 0.7937]], "relaxed_in": "r²SCAN+U (U = 1 eV on Ce)", "starting_structure": "a measured one from the Crystallography Open Database"}, "values": {"magnetic_order": "ferromagnetic", "kind_of_order_is_decided_in_this_method": false, "net_moment_μB_per_formula_unit": 1.0, "magnetisation_T": 0.14, "site_moments_μB": {"Ce": 0.94}, "with_spin_orbit": {"sizes_of_spin_moments_μB": {"Ce": 0.93}, "net_spin_moment_μB_per_formula_unit": 0.99}, "without_it_on_the_same_k_points": {"sizes_of_spin_moments_μB": {"Ce": 0.94}, "net_spin_moment_μB_per_formula_unit": 1.0}, "list_of_orders": [{"order": "spins opposed in all of the Ce–Ce pairs at 3.89 Å, none at 3.97 Å and none at 5.83 Å", "energy_meV_per_magnetic_atom": -0.1}, {"order": "spins opposed in all of the Ce–Ce pairs at 3.89 Å, none at 3.97 Å and all at 5.83 Å", "energy_meV_per_magnetic_atom": 0.0}, {"order": "spins opposed in all of the Ce–Ce pairs at 3.89 Å, all at 3.97 Å and all at 5.83 Å", "energy_meV_per_magnetic_atom": 0.0}, {"order": "spins opposed in all of the Ce–Ce pairs at 3.89 Å, all at 3.97 Å and none at 5.83 Å", "energy_meV_per_magnetic_atom": 0.0}, {"order": "parallel spins", "energy_meV_per_magnetic_atom": 0}]}, "ground_state": {"method": "r²SCAN+U", "program": "dft", "energy_above_hull_meV_per_atom": 0}, "notes_on_the_results": {"notes": ["By their coarse meshes of k-points, the list's energies can be several meV off.", "The lowest orders that were compared lie within 1 meV per magnetic atom of each other, so in this method the crystal would order only below about 10 K, if at all, unless other pairs of spins couple more strongly.", "The magnetic order is undecided, since the lowest states are too close to rank with confidence. One of them has opposed spins and no net moment, and the values are for another.", "No state is clearly lower than this one, of those found from 14 collinear starts. The list's distances and energies, per Ce, are from rougher runs with fewer k-points, on the structure relaxed from parallel spins. With the full k-points, and relaxed only where that promised a gain, the best other state lies 0.1 meV per Ce lower. That is so slight that parallel spins are shown by convention. In the rougher runs, an opposed order at 0.0 meV per Ce has a gap in r²SCAN+U that is 0.06 eV wider than parallel spins'. The list leaves out further states, from 0.0 up."]}}